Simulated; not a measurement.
{"formula": "CdBeSe2", "space_group": "Pna2_1", "property": "point defect", "of": {"defect": "Cd on Se's site", "site": ["Se", "4a", 0.0534, 0.5982, 0.6575]}, "method": {"name": "HSE06 supercell at one k-point, with the atoms held where r²SCAN left them after a search in PBEsol, and corrected for its size", "program": "VASP 6.6.1, with our DFT code for the band gap and the permittivities, and pydefect 0.10.1 for the correction"}, "notes": ["Only the nearest neighbours are listed, so longer bonds may be left out.", "The remaining notes are on the crystal's structure and ground state.", "The gap in r²SCAN is typically 20 to 30% too narrow, by our tests."], "caution": "Some of these results are doubtful; see the notes after them.", "structure": {"cell": {"a": 6.785, "b": 8.032, "c": 6.525}, "sites": [["Cd", "4a", 0.0887, 0.1227, 0], ["Be", "4a", 0.0719, 0.6258, 0.0014], ["Se", "4a", 0.0534, 0.5982, 0.6575], ["Se", "4a", 0.109, 0.1518, 0.5961]], "relaxed_in": "r²SCAN", "starting_structure": "a calculated one from the Alexandria database"}, "values": {"host_band_gap_eV": 2.81, "stable_charges": [2, 1, 0, -1], "transition_levels": [{"charges": "+2/+1", "above_valence_band_eV": 1.69, "below_conduction_band_eV": 1.13}, {"charges": "+1/0", "above_valence_band_eV": 1.97, "below_conduction_band_eV": 0.84}, {"charges": "0/-1", "above_valence_band_eV": 2.58, "below_conduction_band_eV": 0.24}]}, "ground_state": {"method": "r²SCAN", "program": "our DFT code", "energy_above_hull_meV_per_atom": 26, "magnetic_order": "none"}, "notes_on_the_results": {"notes": ["Charges from +2 to −4 were calculated, in a supercell of 64 atoms whose images lie 12.4 Å apart. There, at one mean-value k-point, away from Γ, VASP relaxed 24 defect structures with PBEsol, and then, with r²SCAN, the best at each charge that the defect held. A relaxation stops, often at its first step in the second functional, once it is predicted to gain under 4 meV more in the first or 8 meV in the second, and that gain is counted. One that runs out of steps may have up to 50 meV left. The size correction (after Kumagai and Oba) uses a static permittivity of 9.0 to 9.7 by axis. Of two sites it is on the one that is lowest at a charge of −4, by 0.05 eV in PBEsol. Its other charges were started only there, and on another site its levels may differ.", "VASP then ran HSE06 on four of the defect's structures and on the perfect cell, with the atoms held. Those are the states that were stable in r²SCAN or might become so, and the hybrid hasn't tested any other charge. The valence-band top is the perfect cell's highest level, moved by r²SCAN's step from its k-point to the true top, and the gap of 2.8 eV is HSE06's by our DFT code.", "As the Fermi level rises through the gap, the defect's charge goes from +2 to +1, then 0, then −1. (+2/+1) lies 1.69 eV above the valence-band top and 1.13 eV below the conduction-band bottom. (+1/0) lies 1.97 eV above the valence-band top and 0.84 eV below the conduction-band bottom. (0/−1) lies 2.58 eV above the valence-band top and 0.24 eV below the conduction-band bottom.", "Counting from the valence-band top, the study from r²SCAN's energies, in the same gap, has (+2/+1) at 1.58 eV; (+1/0) at 1.91 eV; (0/−1) at 2.50 eV.", "At a charge of −1, with one unpaired electron and 73% of the atoms' spin on two Be and one Cd, it has 2 Be at 2.34 to 2.40 Å and 2 Cd at 2.82 Å, where Se had 2 Be at 2.25 Å and 2 Cd at 2.65 Å, and lies 0.5 Å off the site. At a charge of 0, it has 2 Be at 2.37 to 2.69 Å and 2 Cd at 2.83 Å, where Se had 2 Be at 2.25 Å and 2 Cd at 2.65 Å, and lies 0.5 Å off the site. At a charge of +1, with one unpaired electron and 48% of the atoms' spin on one Cd and one Be, it has 2 Be at 2.45 to 2.79 Å and 2 Cd at 2.82 Å, where Se had 2 Be at 2.25 Å and 2 Cd at 2.65 Å, and lies 0.3 Å off the site. At a charge of +2, it has 2 Be at 2.78 to 2.84 Å and 2 Cd at 2.97 Å, where Se had 2 Be at 2.25 Å and 2 Cd at 2.65 Å.", "HSE06 often makes so wide a gap too narrow, by a few tenths of an eV or, in the widest, by over 2 eV, so levels may lie further from one edge or both than is given, and one just inside the true gap may be missed."], "on_the_method": {"known_error": "This sort of defect wasn't checked systematically, but donors' levels deeper than 0.1 eV were 0.3 eV from measured ones on average, and anion vacancies' 0.5 eV."}}, "run_times": {"this_property": ["Our DFT code, r²SCAN single point (16 atoms, 36 k-points): 16 s on 4 vCPUs (AMD EPYC).", "Our DFT code, HSE06 single point (16 atoms, 36 k-points): 1.8 min on 16 vCPUs (AMD EPYC).", "Our DFT code, r²SCAN single point with band energies (16 atoms, 54 k-points, bands at 4 k-points): 22 s on 4 vCPUs (AMD EPYC).", "Our DFT code, r²SCAN DFPT Γ-point phonons, permittivity and Born charges with their ground state (16 atoms, 48 k-points, further k-points of its own for the field's response): 2.9 min on 16 vCPUs (AMD EPYC).", "pydefect, finite-size charge corrections, 30 runs: 1 to 4 s each on 4 vCPUs (AMD EPYC), summing to 64 s.", "Its runs, timed or not, include those on the perfect crystal, and the semilocal search for the defect's structures."]}}